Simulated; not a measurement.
{"formula": "Mg6GaO8", "space_group": "Fm-3m", "property": "vacancy", "of": {"defect": "Mg vacancy", "charge": 0}, "method": {"name": "r²SCAN supercell, relaxed in a fixed cell", "program": "dft", "known_error": "In 25 pure metals the vacancy's energy was 0.3 eV from the measured one on average and up to 1.1 eV off; no alloy or metallic compound was checked, and of magnetic compounds only two oxides, whose O vacancies were 0.3 and 0.9 eV too high."}, "notes": ["It is in a ferromagnetic supercell of 90 atoms that repeats every 10.3 Å.", "In the compound the chemical potential of Mg is at most its element's, and wherever it is lower, the vacancy costs less by as much.", "The remaining notes are on the crystal's structure and ground state.", "r²SCAN can give a metal moments that are too large, or that the real one lacks, and can choose the wrong order."], "caution": "The crystal's structure or ground state is in some doubt; see the notes after the results.", "structure": {"cell": {"a": 8.4}, "sites": [["Mg", "24d", 0, 0.25, 0.25], ["Ga", "4a", 0, 0, 0], ["O", "8c", 0.25, 0.25, 0.25], ["O", "24e", 0.2342, 0, 0]], "relaxed_in": "r²SCAN", "starting_structure": "a calculated one from the Alexandria database"}, "values": {"formation_energy_with_its_atom_put_in_its_element_eV": 8.46, "the_same_with_no_atom_moved_eV": 9.66, "element_as": "hcp Mg (space group P6_3/mmc)", "change_of_net_moment_muB": -2.0}, "ground_state": {"method": "r²SCAN", "program": "dft", "energy_above_hull_meV_per_atom": 106, "magnetic_order": "ferromagnetic", "kind_of_order_is_decided_in_this_method": false}, "notes_on_the_results": {"notes": ["Relaxing moves the nearest atoms: 6 O by between 1.37 Å inwards and 0.20 Å outwards. That counts only the distance from the site, and the whole move is up to 2.64 Å. The distances that shorten by 0.4 Å or more, to under 3.6 Å, are 1 O–O from 4.21 to 1.37 Å, 1 O–O from 2.78 to 1.39 Å, 2 Mg–O from 3.56 to 2.73 Å, 2 Mg–O from 4.70 to 2.77 Å, 1 Ga–O from 4.76 to 3.14 Å, 1 O–O from 3.16 to 2.31 Å and 6 more, which may include new bonds.", "A learned potential (PET-OMat) gave DFT its first guess. It also pushed the atoms around this vacancy to look for other minima, and the lowest that it reached in that way led DFT to the form that counts. Such a search can miss a still lower one. Also relaxed: the same site from its first guess, 0.55 eV higher (its largest move is O's 0.16 Å). That comparison is only on the relaxation's coarser k-points.", "The remaining notes are on the crystal's structure and ground state.", "The ground state's Fermi level lies about 0.3 eV below a gap of about 5.1 eV, with 1 hole between them for every 15 atoms. The crystal's carriers and moments are those of holes in its anions' p bands. A functional without exact exchange spreads such holes too far, and so can a hybrid on the same symmetric structure. A real crystal would probably trap them, on single anions or in bonds between two, and not be a magnetic metal."]}, "run_times": {"this_property": ["The learned potential PET-OMat, relaxations of a supercell with a vacancy (89 atoms, 1 defect position): 95 s on 16 vCPUs (AMD EPYC).", "r²SCAN relaxation in a fixed cell, 3 runs (3×3×3 k-mesh, spin-polarised): from 76 s (89 atoms, 6 steps) to 4.2 min (89 atoms, 8 steps) on 16 vCPUs (AMD EPYC), summing to 8.6 min.", "r²SCAN single point, 3 runs (spin-polarised): from 33 s (15 atoms, 1,152 k-points) to 9.2 min (89 atoms, 192 k-points) on 16 vCPUs (AMD EPYC), summing to 12 min.", "r²SCAN single point (15 atoms, 162 k-points, spin-polarised): 40 s on 4 vCPUs (Intel Xeon).", "Together these used 5.9 vCPU-hours.", "Its runs, timed or not, include those on the perfect crystal, but not any shared ones behind its element's energy."]}}